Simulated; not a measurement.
{"formula": "DyMn6Ge6", "space_group": "P6/mmm", "property": "magnetic ground state among collinear orders", "method": {"name": "r²SCAN", "program": "our DFT code", "known_error": "On metals of V to Ni other than oxides and halides in our tests, it told rightly whether a magnet has a net moment or is an antiferromagnet in 82 of 96, made strong magnets' net moments 14% too large on average, and gave moments to 13 of 22 that have no magnetic order. Its competing phases and elements may have used one too. Put on one zero, their energies agreed within 0.13 meV per atom in nine of ten, but about one magnetic run in fifty ended in another state."}, "notes": ["The moments are spins alone, and a site's is that within a sphere whose radius is about 0.4 of its atom's shortest bond.", "A label such as Ge2 counts that element's sites, in the structure's order.", "Dy is calculated as trivalent, with its 4f electrons held in the core, so their moment and levels are left out. Its PAW file is pslibrary's, regenerated with an added f projector that was set by agreement with VASP.", "r²SCAN can give a metal moments that are too large, or that the real one lacks, and can choose the wrong order."], "caution": "Some of these results are doubtful; see the notes after them.", "structure": {"cell": {"a": 5.178, "c": 8.139}, "sites": [["Dy", "1a", 0, 0, 0], ["Mn", "6i", 0.5, 0, 0.2515], ["Ge", "2c", "1/3", "2/3", 0], ["Ge", "2d", "1/3", "2/3", 0.5], ["Ge", "2e", 0, 0, 0.3444]], "relaxed_in": "r²SCAN", "starting_structure": "a measured one from the Crystallography Open Database"}, "values": {"magnetic_order_without_4f_moments": "antiferromagnetic", "kind_of_order_is_decided_in_this_method": true, "net_moment_without_4f_moments_μB_per_formula_unit": 0.0, "site_moments_without_4f_moments_μB": {"Mn": [2.45, -2.45], "Ge2": [0.15, -0.15], "Ge3": [0.14, -0.14]}, "list_of_orders": [{"order": "the ground state's order (spins opposed in none of the Mn–Mn pairs at 2.58 Å, none at 4.05 Å and all at 4.11 Å)", "energy_meV_per_magnetic_atom": -17.5}, {"order": "parallel spins", "energy_meV_per_magnetic_atom": 0}, {"order": "spins opposed in none of the Mn–Mn pairs at 2.58 Å, all at 4.05 Å and none at 4.11 Å", "energy_meV_per_magnetic_atom": 19.7}, {"order": "spins opposed in none of the Mn–Mn pairs at 2.58 Å, all at 4.05 Å and all at 4.11 Å", "energy_meV_per_magnetic_atom": 27}]}, "ground_state": {"method": "r²SCAN", "program": "our DFT code", "energy_above_hull_meV_per_atom": 30}, "notes_on_the_results": {"notes": ["By their coarse meshes of k-points, the list's energies can be several meV off.", "Spins are parallel out to 4.05 Å, and opposed in all of the Mn–Mn pairs at 4.09 Å and in none at 4.48 Å. The spins form (001) layers 4.1 Å apart, two up and two down.", "This is the lowest state found from 19 collinear starts. The list's distances and energies, per Mn, are from rougher runs with fewer k-points, on the structure relaxed from parallel spins. With the two compared states relaxed and with the full k-points, this state lies 18.4 meV per Mn below parallel spins. The list leaves out further states, from +74 up."]}}